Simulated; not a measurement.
{"formula": "ScNi6Ge4", "space_group": "P-6m2", "property": "relaxed structure and formation energy", "method": {"name": "r²SCAN", "program": "dft", "known_error": "On alloys and other crystals with few anions or none in our tests, it missed measured formation enthalpies by 0.05 eV per atom and volumes by 1.5% on average. Its competing phases and elements may have used any of our builds. Put on one zero, their energies agreed within 0.13 meV per atom in nine of ten, but about one magnetic run in fifty ended in another state."}, "notes": ["A learned potential took the relaxation's first steps, and DFT finished it. No distortion of lower symmetry was looked for, except any that an order of spins or orbitals brings, so the crystal may be unstable against one.", "The hull is built from a list of measured and predicted phases of these elements, in the same method. Most of those were relaxed by a learned potential and then loosely by DFT, which in a few left the potential's cell as it was.", "In our tests the cohesive energies of 22 transition metals missed by 0.4 eV per atom on average, and a compound carries its elements' errors in proportion.", "The states at the Fermi level are averaged over about 0.1 eV.", "A label such as Ni1 counts that element's sites, in the structure's order.", "The formation energy is relative to hcp Sc (ferromagnetic in r²SCAN, unlike the real metal; the moments lower that metal by about 40 meV per Sc atom), ferromagnetic fcc Ni and diamond Ge.", "Our list of phases has no other structure of this formula, so none was compared."], "values": {"formation_energy_eV_per_atom": -0.443, "energy_above_hull_meV_per_atom": 0, "cohesive_energy_eV_per_atom": 4.76, "band_gap_eV": 0.0, "states_at_fermi_level_per_eV_per_atom": 0.53, "unenhanced_sommerfeld_coefficient_mJ_per_K2_per_mol_of_atoms": 1.26, "density_g_per_cm3": 7.96, "volume_Å3_per_atom": 13.04, "magnetic_order": "none", "dimensions_of_bonding": 3, "is_polar": false, "nearest_neighbours_Å": {"Ni–Ge": 2.29, "Sc–Ge": 2.85}, "neighbours": {"Sc": "6 Ge at 2.85 Å, 6 Ni at 2.99 Å and 2 Sc at 3.64 Å [6 more Ni at 3.40 Å]", "Ni1": "5 Ge (1 at 2.37 and 4 at 2.44 Å) and 6 Ni (2 at 2.64 and 4 at 2.77 Å)", "Ni2": "4 Ge (2 at 2.29 and 2 at 2.37 Å), 6 Ni (2 at 2.63 and 4 at 2.77 Å) and 2 Sc at 2.99 Å [distorted cuboctahedron]", "Ge1": "9 Ni at 2.37 Å [tricapped trigonal prism]", "Ge2": "6 Ni (2 at 2.29 and 4 at 2.44 Å) and 2 Sc at 2.85 Å"}, "shortest_distances_of_other_pairs_Å": {"Ge–Ge": 2.95}, "lowest_mixture_of_other_formulas": [{"formula": "Sc2Ni12Ge7", "space_group": "P-6", "share_of_atoms": 0.764, "formation_energy_eV_per_atom": -0.451, "structure_is_from": "Alexandria"}, {"formula": "NiGe", "space_group": "Pnma", "share_of_atoms": 0.17, "formation_energy_eV_per_atom": -0.263, "structure_is_from": "the Materials Project"}, {"formula": "Sc3Ni4Ge4", "space_group": "Immm", "share_of_atoms": 0.067, "formation_energy_eV_per_atom": -0.764, "structure_is_from": "the Materials Project"}], "energy_above_that_mixture_meV_per_atom": -3}, "structure": {"cell": {"a": 6.747, "c": 3.64}, "sites": [["Sc", "1a", 0, 0, 0], ["Ni", "3j", 0.5365, 0.4635, 0], ["Ni", "3k", 0.2035, 0.7965, 0.5], ["Ge", "1c", "1/3", "2/3", 0], ["Ge", "3k", 0.8125, 0.1875, 0.5]], "relaxed_in": "r²SCAN", "before_relaxation": {"source": "a calculated one from the Open Quantum Materials Database", "space_group": "P-6m2", "cell": {"a": 6.821, "c": 3.672}, "sites": [["Sc", "1a", 0, 0, 0], ["Ni", "3j", 0.5366, 0.4634, 0], ["Ni", "3k", 0.2034, 0.7966, 0.5], ["Ge", "1c", "1/3", "2/3", 0], ["Ge", "3k", 0.8123, 0.1877, 0.5]]}}, "notes_on_the_results": {"notes": ["The relaxed crystal is itself among the listed phases, one from OQMD.", "No lower state came from starting with parallel or opposed spins."]}, "run_times": {"relaxation_and_ground_state": ["The learned potential PET-OMat, first guess at the structure, which DFT may not use (11 atoms): 7 s on 4 vCPUs (AMD EPYC).", "r²SCAN single point, 10 runs (11 atoms): from 14 s (270 k-points, light settings) to 43 s (270 k-points, spin-polarised, light settings) on 4 vCPUs (AMD EPYC), summing to 4.5 min.", "r²SCAN single point, 3 runs (spin-polarised, light settings): from 18 s (11 atoms, 270 k-points) to 37 s (22 atoms, 180 k-points) on 16 vCPUs (AMD EPYC), summing to 77 s.", "r²SCAN relaxation (11 atoms, 360 k-points, 6 steps): 14 s on 16 vCPUs (AMD EPYC).", "r²SCAN single point with band energies (11 atoms, 396 k-points, bands at 148 k-points): 17 s on 16 vCPUs (AMD EPYC).", "Together these used 47 vCPU-minutes."]}}